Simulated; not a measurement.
{"series": "dissociative adsorption, as the site changes (reaction: SiH₃Cl(g) → SiH₂Cl* + H*; crystal: Si; face: (001)-2×1 with rebonded SB steps; cover of the other sites: H)", "what_changes": "the site", "about": "These values are gathered from the members' own records, and the series may have further members that aren't given here. A pair of members is compared in the methods that have both. The methods disagree on it if two put it in opposite orders, each by more than any stated margin, and it's otherwise too close to tell if one is within that margin. Signs are counted likewise. A percentage is null where the mean size is within the margin. Agreement between methods doesn't show that they're right.", "quantities": [{"quantity": "the barrier from the lowest earlier minimum on the surface to the saddle, in eV", "methods_and_checks": [{"for": ["at the two atoms of the upper terrace's last dimer (bare Si and bare Si)"], "about": "Plane-wave PAW DFT on slabs in the DFT code, with no zero-point terms. A learned potential proposed the structures, r²SCAN+rVV10 converged them, and any other method is a single point on those. This sort of step missed our check against measurements. Against 3 measured activation energies of hydrides' and HCl's sticking on Si(001) and Ge(001), with zero-point terms added and the lowest of our mechanisms for each, r²SCAN+rVV10 was off by 0.33 eV on average (98% of their mean size), and too low in each. On the same structures the error was 0.26 eV (77%) in HSE06-D3(BJ), 0.21 eV (62%) in rev-vdW-DF2, 0.19 eV (57%) in RPBE. An apparent activation energy of sticking is only a rough measure of the saddle's energy from the gas. RPBE has no dispersion term, so can put a state that dispersion binds, as it does a large adsorbed molecule, far too high. The methods' agreement is therefore also counted without it. A value “on a cluster” is a hybrid's on the slab, corrected to the named method on a cluster that is cut from it, and so isn't independent of that hybrid's."}, {"for": ["at two neighbouring rebonded atoms at a step's foot (bare Si and bare Si)"], "about": "Plane-wave PAW DFT on slabs in the DFT code, with no zero-point terms. A learned potential proposed the structures, r²SCAN+rVV10 converged them, and any other method is a single point on those. This sort of step missed our check against measurements. Against 3 measured activation energies of hydrides' and HCl's sticking on Si(001) and Ge(001), with zero-point terms added and the lowest of our mechanisms for each, r²SCAN+rVV10 was off by 0.33 eV on average (98% of their mean size), and too low in each. On the same structures the error was 0.26 eV (77%) in HSE06-D3(BJ), 0.21 eV (62%) in rev-vdW-DF2, 0.19 eV (57%) in RPBE. An apparent activation energy of sticking is only a rough measure of the saddle's energy from the gas. RPBE has no dispersion term, so can put a state that dispersion binds, as it does a large adsorbed molecule, far too high. The methods' agreement is therefore also counted without it."}], "members": [{"member": "at the two atoms of the upper terrace's last dimer (bare Si and bare Si)", "r²SCAN+rVV10": 0.02, "CCSD(T) on a cluster": 0.07, "HSE06-D3(BJ)": 0.0, "rev-vdW-DF2": 0.05, "RPBE": 0.03, "ωB97M-V on a cluster": 0.05}, {"member": "at two neighbouring rebonded atoms at a step's foot (bare Si and bare Si)", "note": "Its own record lists a doubt.", "r²SCAN+rVV10": 0.05, "HSE06-D3(BJ)": 0.02, "rev-vdW-DF2": -0.08, "RPBE": -0.06}], "agreement": {"margin": 0.03, "all methods but CCSD(T) on a cluster and RPBE and ωB97M-V on a cluster": {"on_each_member's_sign": {"agree": 0, "disagree": 1, "too_close_to_tell": 1}, "on_each_pair's_order": {"agree": 0, "disagree": 0, "too_close_to_tell": 1}}, "all methods": {"on_each_member's_sign": {"agree": 0, "disagree": 1, "too_close_to_tell": 1}, "on_each_pair's_order": {"agree": 0, "disagree": 0, "too_close_to_tell": 1}}, "HSE06-D3(BJ) against r²SCAN+rVV10": {"on_each_member's_sign": {"agree": 0, "disagree": 0, "too_close_to_tell": 2}, "on_each_pair's_order": {"agree": 0, "disagree": 0, "too_close_to_tell": 1}, "mean_difference": -0.025, "mean_absolute_difference_as_percent_of_the_mean_size": 71.4, "mean_absolute_difference_in_changes_between_members_as_percent_of_their_mean_size": 33.3}, "rev-vdW-DF2 against r²SCAN+rVV10": {"on_each_member's_sign": {"agree": 0, "disagree": 1, "too_close_to_tell": 1}, "on_each_pair's_order": {"agree": 0, "disagree": 0, "too_close_to_tell": 1}, "mean_difference": -0.05, "mean_absolute_difference_as_percent_of_the_mean_size": 228.6, "mean_absolute_difference_in_changes_between_members_as_percent_of_their_mean_size": 533.3}, "RPBE against r²SCAN+rVV10": {"on_each_member's_sign": {"agree": 0, "disagree": 1, "too_close_to_tell": 1}, "on_each_pair's_order": {"agree": 0, "disagree": 0, "too_close_to_tell": 1}, "mean_difference": -0.05, "mean_absolute_difference_as_percent_of_the_mean_size": 171.4, "mean_absolute_difference_in_changes_between_members_as_percent_of_their_mean_size": 400.0}}}, {"quantity": "the largest rise on the whole way from the reactants to the products, any desorption included, in eV", "methods_and_checks": [{"for": ["at the two atoms of the upper terrace's last dimer (bare Si and bare Si)"], "about": "Plane-wave PAW DFT on slabs in the DFT code, with no zero-point terms. A learned potential proposed the structures, r²SCAN+rVV10 converged them, and any other method is a single point on those. This sort of step missed our check against measurements. Against 3 measured activation energies of hydrides' and HCl's sticking on Si(001) and Ge(001), with zero-point terms added and the lowest of our mechanisms for each, r²SCAN+rVV10 was off by 0.33 eV on average (98% of their mean size), and too low in each. On the same structures the error was 0.26 eV (77%) in HSE06-D3(BJ), 0.21 eV (62%) in rev-vdW-DF2, 0.19 eV (57%) in RPBE. An apparent activation energy of sticking is only a rough measure of the saddle's energy from the gas. RPBE has no dispersion term, so can put a state that dispersion binds, as it does a large adsorbed molecule, far too high. The methods' agreement is therefore also counted without it. A value “on a cluster” is a hybrid's on the slab, corrected to the named method on a cluster that is cut from it, and so isn't independent of that hybrid's."}, {"for": ["at two neighbouring rebonded atoms at a step's foot (bare Si and bare Si)"], "about": "Plane-wave PAW DFT on slabs in the DFT code, with no zero-point terms. A learned potential proposed the structures, r²SCAN+rVV10 converged them, and any other method is a single point on those. This sort of step missed our check against measurements. Against 3 measured activation energies of hydrides' and HCl's sticking on Si(001) and Ge(001), with zero-point terms added and the lowest of our mechanisms for each, r²SCAN+rVV10 was off by 0.33 eV on average (98% of their mean size), and too low in each. On the same structures the error was 0.26 eV (77%) in HSE06-D3(BJ), 0.21 eV (62%) in rev-vdW-DF2, 0.19 eV (57%) in RPBE. An apparent activation energy of sticking is only a rough measure of the saddle's energy from the gas. RPBE has no dispersion term, so can put a state that dispersion binds, as it does a large adsorbed molecule, far too high. The methods' agreement is therefore also counted without it."}], "members": [{"member": "at the two atoms of the upper terrace's last dimer (bare Si and bare Si)", "r²SCAN+rVV10": 0.02, "CCSD(T) on a cluster": 0.07, "HSE06-D3(BJ)": 0.0, "rev-vdW-DF2": 0.05, "RPBE": 0.08, "ωB97M-V on a cluster": 0.05}, {"member": "at two neighbouring rebonded atoms at a step's foot (bare Si and bare Si)", "note": "Its own record lists a doubt.", "r²SCAN+rVV10": 0.05, "HSE06-D3(BJ)": 0.02, "rev-vdW-DF2": 0.0, "RPBE": 0.1}], "agreement": {"margin": 0.03, "all methods but CCSD(T) on a cluster and RPBE and ωB97M-V on a cluster": {"on_each_member's_sign": {"agree": 0, "disagree": 0, "too_close_to_tell": 2}, "on_each_pair's_order": {"agree": 0, "disagree": 0, "too_close_to_tell": 1}}, "all methods": {"on_each_member's_sign": {"agree": 0, "disagree": 0, "too_close_to_tell": 2}, "on_each_pair's_order": {"agree": 0, "disagree": 0, "too_close_to_tell": 1}}, "HSE06-D3(BJ) against r²SCAN+rVV10": {"on_each_member's_sign": {"agree": 0, "disagree": 0, "too_close_to_tell": 2}, "on_each_pair's_order": {"agree": 0, "disagree": 0, "too_close_to_tell": 1}, "mean_difference": -0.025, "mean_absolute_difference_as_percent_of_the_mean_size": 71.4, "mean_absolute_difference_in_changes_between_members_as_percent_of_their_mean_size": 33.3}, "rev-vdW-DF2 against r²SCAN+rVV10": {"on_each_member's_sign": {"agree": 0, "disagree": 0, "too_close_to_tell": 2}, "on_each_pair's_order": {"agree": 0, "disagree": 0, "too_close_to_tell": 1}, "mean_difference": -0.01, "mean_absolute_difference_as_percent_of_the_mean_size": 114.3, "mean_absolute_difference_in_changes_between_members_as_percent_of_their_mean_size": 266.7}, "RPBE against r²SCAN+rVV10": {"on_each_member's_sign": {"agree": 1, "disagree": 0, "too_close_to_tell": 1}, "on_each_pair's_order": {"agree": 0, "disagree": 0, "too_close_to_tell": 1}, "mean_difference": 0.055, "mean_absolute_difference_as_percent_of_the_mean_size": 157.1, "mean_absolute_difference_in_changes_between_members_as_percent_of_their_mean_size": 33.3}}}, {"quantity": "the saddle's energy from the gas, in eV", "methods_and_checks": [{"for": ["at the two atoms of the upper terrace's last dimer (bare Si and bare Si)"], "about": "Plane-wave PAW DFT on slabs in the DFT code, with no zero-point terms. A learned potential proposed the structures, r²SCAN+rVV10 converged them, and any other method is a single point on those. This sort of step missed our check against measurements. Against 3 measured activation energies of hydrides' and HCl's sticking on Si(001) and Ge(001), with zero-point terms added and the lowest of our mechanisms for each, r²SCAN+rVV10 was off by 0.33 eV on average (98% of their mean size), and too low in each. On the same structures the error was 0.26 eV (77%) in HSE06-D3(BJ), 0.21 eV (62%) in rev-vdW-DF2, 0.19 eV (57%) in RPBE. An apparent activation energy of sticking is only a rough measure of the saddle's energy from the gas. RPBE has no dispersion term, so can put a state that dispersion binds, as it does a large adsorbed molecule, far too high. The methods' agreement is therefore also counted without it. A value “on a cluster” is a hybrid's on the slab, corrected to the named method on a cluster that is cut from it, and so isn't independent of that hybrid's."}, {"for": ["at two neighbouring rebonded atoms at a step's foot (bare Si and bare Si)"], "about": "Plane-wave PAW DFT on slabs in the DFT code, with no zero-point terms. A learned potential proposed the structures, r²SCAN+rVV10 converged them, and any other method is a single point on those. This sort of step missed our check against measurements. Against 3 measured activation energies of hydrides' and HCl's sticking on Si(001) and Ge(001), with zero-point terms added and the lowest of our mechanisms for each, r²SCAN+rVV10 was off by 0.33 eV on average (98% of their mean size), and too low in each. On the same structures the error was 0.26 eV (77%) in HSE06-D3(BJ), 0.21 eV (62%) in rev-vdW-DF2, 0.19 eV (57%) in RPBE. An apparent activation energy of sticking is only a rough measure of the saddle's energy from the gas. RPBE has no dispersion term, so can put a state that dispersion binds, as it does a large adsorbed molecule, far too high. The methods' agreement is therefore also counted without it."}], "members": [{"member": "at the two atoms of the upper terrace's last dimer (bare Si and bare Si)", "r²SCAN+rVV10": -0.28, "CCSD(T) on a cluster": -0.07, "HSE06-D3(BJ)": -0.41, "rev-vdW-DF2": -0.24, "RPBE": 0.08, "ωB97M-V on a cluster": -0.29}, {"member": "at two neighbouring rebonded atoms at a step's foot (bare Si and bare Si)", "note": "Its own record lists a doubt.", "r²SCAN+rVV10": -0.26, "HSE06-D3(BJ)": -0.44, "rev-vdW-DF2": -0.46, "RPBE": 0.04}], "agreement": {"margin": 0.03, "all methods but CCSD(T) on a cluster and RPBE and ωB97M-V on a cluster": {"on_each_member's_sign": {"agree": 2, "disagree": 0}, "on_each_pair's_order": {"agree": 0, "disagree": 0, "too_close_to_tell": 1}}, "all methods": {"on_each_member's_sign": {"agree": 0, "disagree": 2}, "on_each_pair's_order": {"agree": 0, "disagree": 0, "too_close_to_tell": 1}}, "HSE06-D3(BJ) against r²SCAN+rVV10": {"on_each_member's_sign": {"agree": 2, "disagree": 0}, "on_each_pair's_order": {"agree": 0, "disagree": 0, "too_close_to_tell": 1}, "mean_difference": -0.155, "mean_absolute_difference_as_percent_of_the_mean_size": 57.4, "mean_absolute_difference_in_changes_between_members_as_percent_of_their_mean_size": null}, "rev-vdW-DF2 against r²SCAN+rVV10": {"on_each_member's_sign": {"agree": 2, "disagree": 0}, "on_each_pair's_order": {"agree": 0, "disagree": 0, "too_close_to_tell": 1}, "mean_difference": -0.08, "mean_absolute_difference_as_percent_of_the_mean_size": 44.4, "mean_absolute_difference_in_changes_between_members_as_percent_of_their_mean_size": null}, "RPBE against r²SCAN+rVV10": {"on_each_member's_sign": {"agree": 0, "disagree": 2}, "on_each_pair's_order": {"agree": 0, "disagree": 0, "too_close_to_tell": 1}, "mean_difference": 0.33, "mean_absolute_difference_as_percent_of_the_mean_size": 122.2, "mean_absolute_difference_in_changes_between_members_as_percent_of_their_mean_size": null}}}, {"quantity": "the adsorption energy, in eV", "methods_and_checks": [{"for": ["at the two atoms of the upper terrace's last dimer (bare Si and bare Si)"], "about": "Plane-wave PAW DFT on slabs in the DFT code, with no zero-point terms. A learned potential proposed the structures, r²SCAN+rVV10 converged them, and any other method is a single point on those. This sort of step missed our check against measurements. Against 3 measured activation energies of hydrides' and HCl's sticking on Si(001) and Ge(001), with zero-point terms added and the lowest of our mechanisms for each, r²SCAN+rVV10 was off by 0.33 eV on average (98% of their mean size), and too low in each. On the same structures the error was 0.26 eV (77%) in HSE06-D3(BJ), 0.21 eV (62%) in rev-vdW-DF2, 0.19 eV (57%) in RPBE. An apparent activation energy of sticking is only a rough measure of the saddle's energy from the gas. RPBE has no dispersion term, so can put a state that dispersion binds, as it does a large adsorbed molecule, far too high. The methods' agreement is therefore also counted without it. A value “on a cluster” is a hybrid's on the slab, corrected to the named method on a cluster that is cut from it, and so isn't independent of that hybrid's."}, {"for": ["at two neighbouring rebonded atoms at a step's foot (bare Si and bare Si)"], "about": "Plane-wave PAW DFT on slabs in the DFT code, with no zero-point terms. A learned potential proposed the structures, r²SCAN+rVV10 converged them, and any other method is a single point on those. This sort of step missed our check against measurements. Against 3 measured activation energies of hydrides' and HCl's sticking on Si(001) and Ge(001), with zero-point terms added and the lowest of our mechanisms for each, r²SCAN+rVV10 was off by 0.33 eV on average (98% of their mean size), and too low in each. On the same structures the error was 0.26 eV (77%) in HSE06-D3(BJ), 0.21 eV (62%) in rev-vdW-DF2, 0.19 eV (57%) in RPBE. An apparent activation energy of sticking is only a rough measure of the saddle's energy from the gas. RPBE has no dispersion term, so can put a state that dispersion binds, as it does a large adsorbed molecule, far too high. The methods' agreement is therefore also counted without it."}], "members": [{"member": "at the two atoms of the upper terrace's last dimer (bare Si and bare Si)", "r²SCAN+rVV10": -0.29, "CCSD(T) on a cluster": -0.14, "HSE06-D3(BJ)": -0.41, "rev-vdW-DF2": -0.29, "RPBE": 0.04, "ωB97M-V on a cluster": -0.34}, {"member": "at two neighbouring rebonded atoms at a step's foot (bare Si and bare Si)", "note": "Its own record lists a doubt.", "r²SCAN+rVV10": -0.31, "HSE06-D3(BJ)": -0.46, "rev-vdW-DF2": -0.37, "RPBE": 0.1}], "agreement": {"margin": 0.03, "all methods but CCSD(T) on a cluster and RPBE and ωB97M-V on a cluster": {"on_each_member's_sign": {"agree": 2, "disagree": 0}, "on_each_pair's_order": {"agree": 0, "disagree": 0, "too_close_to_tell": 1}}, "all methods": {"on_each_member's_sign": {"agree": 0, "disagree": 2}, "on_each_pair's_order": {"agree": 0, "disagree": 1}}, "HSE06-D3(BJ) against r²SCAN+rVV10": {"on_each_member's_sign": {"agree": 2, "disagree": 0}, "on_each_pair's_order": {"agree": 0, "disagree": 0, "too_close_to_tell": 1}, "mean_difference": -0.135, "mean_absolute_difference_as_percent_of_the_mean_size": 45.0, "mean_absolute_difference_in_changes_between_members_as_percent_of_their_mean_size": null}, "rev-vdW-DF2 against r²SCAN+rVV10": {"on_each_member's_sign": {"agree": 2, "disagree": 0}, "on_each_pair's_order": {"agree": 0, "disagree": 0, "too_close_to_tell": 1}, "mean_difference": -0.03, "mean_absolute_difference_as_percent_of_the_mean_size": 10.0, "mean_absolute_difference_in_changes_between_members_as_percent_of_their_mean_size": null}, "RPBE against r²SCAN+rVV10": {"on_each_member's_sign": {"agree": 0, "disagree": 2}, "on_each_pair's_order": {"agree": 0, "disagree": 0, "too_close_to_tell": 1}, "mean_difference": 0.37, "mean_absolute_difference_as_percent_of_the_mean_size": 123.3, "mean_absolute_difference_in_changes_between_members_as_percent_of_their_mean_size": null}}}, {"quantity": "the reaction energy, in eV", "methods_and_checks": [{"for": ["at the two atoms of the upper terrace's last dimer (bare Si and bare Si)"], "about": "Plane-wave PAW DFT on slabs in the DFT code, with no zero-point terms. A learned potential proposed the structures, r²SCAN+rVV10 converged them, and any other method is a single point on those. This sort of step missed our check against measurements. Against 3 measured activation energies of hydrides' and HCl's sticking on Si(001) and Ge(001), with zero-point terms added and the lowest of our mechanisms for each, r²SCAN+rVV10 was off by 0.33 eV on average (98% of their mean size), and too low in each. On the same structures the error was 0.26 eV (77%) in HSE06-D3(BJ), 0.21 eV (62%) in rev-vdW-DF2, 0.19 eV (57%) in RPBE. An apparent activation energy of sticking is only a rough measure of the saddle's energy from the gas. RPBE has no dispersion term, so can put a state that dispersion binds, as it does a large adsorbed molecule, far too high. The methods' agreement is therefore also counted without it. A value “on a cluster” is a hybrid's on the slab, corrected to the named method on a cluster that is cut from it, and so isn't independent of that hybrid's."}, {"for": ["at two neighbouring rebonded atoms at a step's foot (bare Si and bare Si)"], "about": "Plane-wave PAW DFT on slabs in the DFT code, with no zero-point terms. A learned potential proposed the structures, r²SCAN+rVV10 converged them, and any other method is a single point on those. This sort of step missed our check against measurements. Against 3 measured activation energies of hydrides' and HCl's sticking on Si(001) and Ge(001), with zero-point terms added and the lowest of our mechanisms for each, r²SCAN+rVV10 was off by 0.33 eV on average (98% of their mean size), and too low in each. On the same structures the error was 0.26 eV (77%) in HSE06-D3(BJ), 0.21 eV (62%) in rev-vdW-DF2, 0.19 eV (57%) in RPBE. An apparent activation energy of sticking is only a rough measure of the saddle's energy from the gas. RPBE has no dispersion term, so can put a state that dispersion binds, as it does a large adsorbed molecule, far too high. The methods' agreement is therefore also counted without it."}], "members": [{"member": "at the two atoms of the upper terrace's last dimer (bare Si and bare Si)", "r²SCAN+rVV10": -2.32, "CCSD(T) on a cluster": -2.25, "HSE06-D3(BJ)": -2.42, "rev-vdW-DF2": -2.14, "RPBE": -1.76, "ωB97M-V on a cluster": -2.41}, {"member": "at two neighbouring rebonded atoms at a step's foot (bare Si and bare Si)", "note": "Its own record lists a doubt.", "r²SCAN+rVV10": -2.57, "HSE06-D3(BJ)": -2.72, "rev-vdW-DF2": -2.55, "RPBE": -2.03}], "agreement": {"margin": 0.03, "all methods but CCSD(T) on a cluster and RPBE and ωB97M-V on a cluster": {"on_each_member's_sign": {"agree": 2, "disagree": 0}, "on_each_pair's_order": {"agree": 1, "disagree": 0}}, "all methods": {"on_each_member's_sign": {"agree": 2, "disagree": 0}, "on_each_pair's_order": {"agree": 1, "disagree": 0}}, "HSE06-D3(BJ) against r²SCAN+rVV10": {"on_each_member's_sign": {"agree": 2, "disagree": 0}, "on_each_pair's_order": {"agree": 1, "disagree": 0}, "mean_difference": -0.125, "mean_absolute_difference_as_percent_of_the_mean_size": 5.1, "mean_absolute_difference_in_changes_between_members_as_percent_of_their_mean_size": 20.0}, "rev-vdW-DF2 against r²SCAN+rVV10": {"on_each_member's_sign": {"agree": 2, "disagree": 0}, "on_each_pair's_order": {"agree": 1, "disagree": 0}, "mean_difference": 0.1, "mean_absolute_difference_as_percent_of_the_mean_size": 4.1, "mean_absolute_difference_in_changes_between_members_as_percent_of_their_mean_size": 64.0}, "RPBE against r²SCAN+rVV10": {"on_each_member's_sign": {"agree": 2, "disagree": 0}, "on_each_pair's_order": {"agree": 1, "disagree": 0}, "mean_difference": 0.55, "mean_absolute_difference_as_percent_of_the_mean_size": 22.5, "mean_absolute_difference_in_changes_between_members_as_percent_of_their_mean_size": 8.0}}}]}